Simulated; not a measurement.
{"formula": "Ca2NiRh2", "space_group": "Immm", "property": "magnetic ground state among collinear orders", "method": {"name": "r²SCAN", "program": "dft", "known_error": "On metals with no moment on V to Ni or in an f shell in our tests, it told rightly whether a magnet has a net moment or is an antiferromagnet in 4 of 7, gave moments to 7 of 18 that have no magnetic order, and made weak magnets' moments several times too large. Its competing phases and elements may have used any of our builds. Put on one zero, their energies agreed within 0.13 meV per atom in nine of ten, but about one magnetic run in fifty ended in another state."}, "notes": ["The moments are spins alone, and a site's is that within a sphere whose radius is about 0.4 of its atom's shortest bond."], "caution": "Some of these results are doubtful; see the notes after them.", "values": {"magnetic_order": "antiferromagnetic", "kind_of_order_is_decided_in_this_method": false, "net_moment_μB_per_formula_unit": 0.0, "site_moments_μB": {"Rh": [0.34, -0.34]}, "list_of_orders": [{"order": "the ground state's order (spins opposed in all of the Rh–Rh pairs at 4.28 Å, half at 4.94 Å and all at 4.96 Å)", "energy_meV_per_magnetic_atom": -2.8}, {"order": "spins opposed in none of the Rh–Rh pairs at 4.28 Å, all at 4.94 Å and none at 4.96 Å", "energy_meV_per_magnetic_atom": -2.6}, {"order": "parallel spins", "energy_meV_per_magnetic_atom": 0}, {"order": "no moments", "energy_meV_per_magnetic_atom": 12.0}]}, "structure": {"cell": {"a": 4.267, "b": 5.11, "c": 8.901}, "sites": [["Ca", "4i", 0, 0, 0.3023], ["Ni", "2b", 0, 0.5, 0.5], ["Rh", "4g", 0, 0.254, 0]], "relaxed_in": "r²SCAN", "starting_structure": "a calculated one from the Alexandria database"}, "ground_state": {"method": "r²SCAN", "program": "dft", "energy_above_hull_meV_per_atom": 60}, "notes_on_the_results": {"notes": ["By their coarse meshes of k-points, the list's energies can be several meV off.", "The magnetic order is undecided, since the lowest states are too close to rank with confidence. One of them has a net moment of 0.5 μB per formula unit, and the values are for another. Spins are parallel out to 2.60 Å, and opposed in all of the Rh–Rh pairs at 4.27 Å and in half at 4.94 Å. The spins form alternating (101) layers, 3.8 Å apart. DFT often gives a metal weak moments that the real one lacks, so this one's may not be real.", "This is the lowest state found from 11 collinear starts. The list's distances and energies, per Rh, are from rougher runs with fewer k-points, on the structure relaxed from parallel spins. With the two compared states relaxed and with the full k-points, this state lies 3.6 meV per Rh below parallel spins.", "The ground state leaves out spin–orbit coupling, which is strong on Rh, and can change or remove the moments, and with them the order and any gap."]}}